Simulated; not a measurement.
{"formula": "Au2AgAl", "space_group": "P4/mmm", "property": "optical response and colour of a metal", "method": {"name": "r²SCAN", "program": "dft", "known_error": "In our tests on 21 metals, its reflectance near 633 nm missed the measured one by 4 percentage points in the median, but by 19 to 28 in copper, TiN and AuAl₂, and in an earlier test by 38 in VN."}, "notes": ["The spectrum is that of independent particles, without local fields or spin–orbit coupling. The free electrons' damping isn't calculated, but taken as 0.1 eV. The transitions between bands are smeared by 0.1 eV, and their lifetimes, which would smooth peaks and dips, are left out.", "A reflectance is a flat surface's at normal incidence, and the colour is that of its mirror reflection in daylight. They and ε are means over polarisations. The film is free-standing and has that mean ε, and the sunlight is AM1.5G. The sphere is far smaller than the wavelength, and a value for a range is a mean over photon energy.", "r²SCAN puts the filled d bands of Au and Ag too high, so any transitions from them begin too low, in a true metal by some tenths of an eV.", "The lowest plasmon is taken as the first energy at which ε₁ rises through zero with an ε₂ under 2, or under 5 if that zero is sharp."], "caution": "The crystal's structure or ground state is in some doubt; see the notes after the results.", "values": {"unscreened_plasma_energy_of_free_electrons_eV": 7.81, "least_unscreened_plasma_energy_over_polarisations_eV": 7.06, "polarisation_of_plasmon_and_onset": "across c", "lowest_plasmon_eV": null, "interband_onset_eV": null, "reflectance_percent": {"450 nm": 76, "550 nm": 83, "633 nm": 81, "650 nm": 80}, "permittivity_at_633_nm": {"ε1": -25, "ε2": 19}, "interband_ε2": {"0.5 eV": 22, "0.75 eV": 37, "1 eV": 41, "1.25 eV": 40, "1.5 eV": 31, "2 eV": 17, "3 eV": 4.9, "5 eV": 4.4}, "plasmonic_quality_−ε1/ε2_at_633_nm": 1.4, "colour_CIELAB": {"L*": 92, "a*": -2, "b*": 4, "C*": 5}, "sunlight_absorbed_by_an_opaque_piece_percent": 20, "daylight_through_a_10_nm_film_percent": 24, "width_of_hyperbolic_range_eV": 0.0, "absorption_of_a_small_sphere_in_water_um2_per_um3": {"400 to 700 nm": 14, "700 to 1350 nm": 2.5}, "mean_interband_ε2_from_800_to_2500_nm": 36}, "structure": {"cell": {"a": 3.107, "c": 6.908}, "sites": [["Au", "2g", 0, 0, 0.2786], ["Ag", "1c", 0.5, 0.5, 0], ["Al", "1d", 0.5, 0.5, 0.5]], "relaxed_in": "r²SCAN", "starting_structure": "a calculated one from the Alexandria database"}, "ground_state": {"method": "r²SCAN", "program": "dft", "energy_above_hull_meV_per_atom": 13, "magnetic_order": "none"}, "notes_on_the_results": {"notes": ["The free electrons' plasma energy is 7.81 eV (8.2 across c and 7.1 along c). The plasmon is given for light polarised across c, where the crystal conducts best. That polarisation's ε₁ first rises through zero at 5.80 eV, but with an ε₂ of 3.2 that is too damped to count as a plasmon. With such a loss a zero counts only if its width is under a fifth of its energy, and this one's width is 2.75 eV. That polarisation has no plasmon up to 20 eV.", "Up to 8 eV, the mean ε₂ of the transitions between bands has a local peak of 40 at 1.0 eV. For light polarised across c, the ε₂ of the transitions between bands is already over 1 at 0.3 eV, the lowest energy that is looked at, so no onset is given.", "Between 0.5 and 5 eV, a small sphere of it in water absorbs with its most prominent peak at 4.12 eV, where its cross-section for each volume is 104 μm² per μm³ and ε is −3.1 + 4.2i for the polarisation that absorbs most. The sphere's plasmon needs ε₁ near −3.5 and a small ε₂.", "From 5.80 eV to 6.37 eV, ε₁ is negative for one polarisation and positive for another. But to count as hyperbolic it has to be larger in size than ε₂ in both, and no such range is 0.05 eV wide. Within that stretch it comes nearest at 5.92 eV, where ε is 0.23 + 3.3i across c and −0.27 + 3.8i along c.", "The remaining notes are on the crystal's structure and ground state.", "Learned potentials relaxed some other structures of this formula and put them higher, and DFT didn't calculate them, so one may still be lower."]}, "run_times": {"this_property": ["r²SCAN single point with independent-particle optics (4 atoms, 968 k-points, 21 empty bands, k·p interpolation between the k-points): 2.2 min on 4 vCPUs (AMD EPYC)."]}}